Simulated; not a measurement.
{"series": "Knocking atoms off α-cristobalite SiO₂(101) with 4.9 Si–H per nm², along the normal", "what_changes": "the kicked atoms", "about": "These values are gathered from the members' own records, and the series may have further members that aren't given here. A pair of members is compared in the methods that have both. The methods disagree on it if two put it in opposite orders, each by more than any stated margin, and it's otherwise too close to tell if one is within that margin. Signs are counted likewise. A percentage is null where the mean size is within the margin. Agreement between methods doesn't show that they're right.", "quantities": [{"quantity": "the least kick that takes it off, in eV", "methods_and_checks": ["Molecular dynamics in r²SCAN in VASP, on few k-points, with each threshold found to within 3%. Where surfaces are compared, each has one site, chosen for its few bonds to the host, and beside a foreign atom if any is. It needn't be the easiest site. A group's atoms all get the same velocity, and the threshold for a recoil of just one of them could be quite different. A sample was searched again in other functionals. Three thresholds in r²SCAN were checked against electron-beam damage. A threshold's largest part is the energy to free an atom, which was checked by 24 elements' cohesive energies, without zero-point or spin–orbit terms. In r²SCAN those are a mean of 0.36 eV (6%) off, and the differences between elements 0.51 eV (25%), of which 94% have the right sign. The three thresholds meet the marks that were set beforehand, and those differences miss theirs, of 20%. Neither check has a surface of this sort, so it's unchecked."], "members": [{"member": "H from atom 100, with 1 bond to Si", "r²SCAN": 4.4}, {"member": "O from atom 84, with 2 bonds to Si", "r²SCAN": 12.2}, {"member": "Si from atom 60, with 4 bonds to O", "note": "SiO leaves.", "r²SCAN": 29.6}, {"member": "SiH from atom 80, with 3 bonds to O", "r²SCAN": 22.5}]}, {"quantity": "the frozen removal energy, in eV", "methods_and_checks": ["In VASP, on few k-points. The energy to take the kicked atoms far away with every atom frozen, theirs and the slab's, as single points on the r²SCAN structure. The slab and the free atoms are each neutral, and each the lowest that a few starting spins led to. The other methods start from r²SCAN's electronic states, and only rVV10 has long-range dispersion. Nothing relaxes, so it's more than a desorption energy. It can't be measured."], "members": [{"member": "H from atom 100, with 1 bond to Si", "r²SCAN": 4.29, "r²SCAN+rVV10": 4.3, "PBEsol": 4.29, "RPBE": 4.12, "HSE06": 4.26}, {"member": "O from atom 84, with 2 bonds to Si", "r²SCAN": 9.51, "r²SCAN+rVV10": 9.57, "PBEsol": 9.7, "RPBE": 8.79, "HSE06": 9.29}, {"member": "Si from atom 60, with 4 bonds to O", "r²SCAN": 21.51, "r²SCAN+rVV10": 21.65, "PBEsol": 21.8, "RPBE": 19.97, "HSE06": 21.45}, {"member": "SiH from atom 80, with 3 bonds to O", "r²SCAN": 16.31, "r²SCAN+rVV10": 16.46, "PBEsol": 16.53, "RPBE": 15.01, "HSE06": 16.22}], "agreement": {"margin": 0.1, "all methods": {"on_each_member's_sign": {"agree": 4, "disagree": 0}, "on_each_pair's_order": {"agree": 6, "disagree": 0}}, "r²SCAN+rVV10 against r²SCAN": {"on_each_member's_sign": {"agree": 4, "disagree": 0}, "on_each_pair's_order": {"agree": 6, "disagree": 0}, "mean_difference": 0.09, "mean_absolute_difference_as_percent_of_the_mean_size": 0.7, "mean_absolute_difference_in_changes_between_members_as_percent_of_their_mean_size": 0.9}, "PBEsol against r²SCAN": {"on_each_member's_sign": {"agree": 4, "disagree": 0}, "on_each_pair's_order": {"agree": 6, "disagree": 0}, "mean_difference": 0.175, "mean_absolute_difference_as_percent_of_the_mean_size": 1.4, "mean_absolute_difference_in_changes_between_members_as_percent_of_their_mean_size": 1.5}, "RPBE against r²SCAN": {"on_each_member's_sign": {"agree": 4, "disagree": 0}, "on_each_pair's_order": {"agree": 6, "disagree": 0}, "mean_difference": -0.933, "mean_absolute_difference_as_percent_of_the_mean_size": 7.2, "mean_absolute_difference_in_changes_between_members_as_percent_of_their_mean_size": 8.0}, "HSE06 against r²SCAN": {"on_each_member's_sign": {"agree": 4, "disagree": 0}, "on_each_pair's_order": {"agree": 6, "disagree": 0}, "mean_difference": -0.1, "mean_absolute_difference_as_percent_of_the_mean_size": 0.8, "mean_absolute_difference_in_changes_between_members_as_percent_of_their_mean_size": 1.0}}}]}